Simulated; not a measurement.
{"formula": "PtP2", "space_group": "Pa-3", "property": "self-trapping of a carrier as a small polaron", "of": {"carrier": "electron"}, "method": {"name": "r²SCAN supercell at one k-point, searched from several distortions in PBEsol, with the carrier's self-interaction avoided by taking its energy from an orbital of the distorted, neutral cell and its forces from a run with a twentieth of it", "program": "VASP 6.6.1, with our DFT code for the permittivities", "known_error": "In 34 cases in oxides and halides, of which only three were free holes, it agreed with measurement on whether a carrier traps itself."}, "notes": ["A starting distortion around a single atom was calculated for Pt, and for no other element.", "The values leave out spin–orbit coupling.", "The remaining notes are on the crystal's structure and ground state.", "The gap in r²SCAN is typically 20 to 30% too narrow, by our tests."], "caution": "The crystal's structure or ground state is in some doubt; see the notes after the results.", "structure": {"cell": {"a": 5.725}, "sites": [["Pt", "4a", 0, 0, 0], ["P", "8c", 0.39, 0.39, 0.39]], "relaxed_in": "r²SCAN", "starting_structure": "a measured one from the Crystallography Open Database"}, "values": {"trapping_energy_eV": 0.0}, "ground_state": {"method": "r²SCAN", "program": "our DFT code", "energy_above_hull_meV_per_atom": 0, "magnetic_order": "none"}, "notes_on_the_results": {"notes": ["The supercell has 48 atoms, and its images lie 9.9 Å apart. In that cell, at one mean-value k-point, away from Γ, VASP relaxed two starting distortions with PBEsol, in which none bound the electron, and then the likeliest of them with r²SCAN. In r²SCAN, at that k-point, the undistorted cell's lowest empty orbital is 60% on Pt and 40% on P, counting only what lies within spheres about the atoms, which would miss much of it if it is s-like.", "No self-trapped electron was found. From the likeliest starting structure it spread too far to count as localised in both functionals, even when the forces that it exerts on the atoms were artificially increased. So the trapping energy is given as 0. A large polaron, wider than the cell, isn't ruled out.", "The remaining notes are on the crystal's structure and ground state.", "Learned potentials relaxed some other structures of this formula and put them higher, and DFT didn't calculate them, so one may still be lower."]}, "run_times": {"this_property": ["Our DFT code, r²SCAN single point (12 atoms, 54 k-points): 6 s on 4 vCPUs (AMD EPYC).", "Our DFT code, r²SCAN DFPT Γ-point phonons, permittivity and Born charges with their ground state (12 atoms, 5×5×5 k-mesh, 8×8×8 k-mesh for the density and further k-points of its own for the field's response): 48 s on 16 vCPUs (AMD EPYC)."]}}